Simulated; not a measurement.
{"material": "amorphous Bi₄₄Te₅₆ oxide", "nominal_atomic_percent": {"Bi": 15.83, "O": 64.03, "Te": 20.14}, "how_its_cells_were_made": "The learned potential PET-MAD-S 1.6 cooled 6 melts of about 101 atoms (starting temperature 3200 to 4200 K) at 71 to 92 K/ps, with its pressure corrected to DFT's, to 45% of their starting temperature, and then to 300 K in a few ps. VASP, in r²SCAN+rVV10 without spin, then relaxed each glass's atoms and volume at 0 K. Springs kept the hot anions from pairing. So fast a quench leaves more disorder than a real glass has, and the composition may really crystallise or unmix.", "cell": "Number 4 of 6. One cell's values scatter about the glass's.", "atoms_in_the_cell": {"Bi": 16, "O": 64, "Te": 20}, "structure": {"method": "A learned potential's quench, last relaxed in r²SCAN+rVV10 by our DFT code.", "cubic_cell_side_angstrom": 11.861, "positions_angstrom": {"Bi": [[1.71, 9.4, 10.6], [3.53, 1.08, 10.76], [7.61, 11.06, 6.41], [10.87, 11.17, 0.11], [9.06, 4.41, 4.77], [8.96, 2.24, 7.88], [10.95, 10.85, 8.26], [4.97, 8.83, 0.65], [8.19, 8.36, 10.49], [0.27, 6.34, 4.83], [2.87, 2.81, 3.24], [5.7, 5.42, 10.86], [6.61, 7.64, 4.59], [5.71, 0.21, 3.34], [1.87, 2.95, 7.94], [6.84, 4.44, 2.34]], "O": [[9.94, 6.3, 5.51], [8.52, 10.34, 11.51], [7.45, 3.11, 11.67], [6.97, 9.58, 9.17], [9.16, 0.15, 8.28], [3.36, 10.37, 0.79], [11.6, 3.0, 8.57], [5.08, 0.92, 5.39], [3.78, 3.3, 10.87], [8.13, 8.39, 6.0], [7.7, 5.75, 3.79], [0.46, 10.78, 5.04], [1.63, 4.93, 9.59], [8.81, 3.58, 2.58], [7.75, 4.41, 6.93], [11.11, 8.52, 6.17], [1.14, 3.29, 2.09], [5.87, 6.32, 6.15], [11.45, 9.93, 10.29], [3.53, 6.06, 11.19], [4.08, 3.5, 5.46], [4.95, 10.76, 8.02], [9.7, 11.04, 5.78], [4.21, 8.3, 3.01], [11.01, 5.06, 3.51], [10.66, 8.98, 1.16], [1.7, 1.3, 4.25], [7.13, 2.08, 9.01], [2.82, 7.29, 5.1], [7.27, 8.4, 0.65], [3.1, 1.11, 1.61], [11.11, 0.65, 10.19], [7.65, 1.37, 6.25], [6.07, 7.43, 10.3], [4.4, 9.66, 10.43], [1.15, 11.52, 0.32], [4.69, 5.69, 3.92], [6.12, 10.47, 1.55], [1.36, 0.99, 7.05], [10.9, 2.46, 3.71], [1.6, 2.03, 9.99], [1.37, 7.98, 0.6], [6.69, 3.08, 4.41], [0.62, 3.28, 5.98], [2.2, 4.91, 4.23], [11.19, 6.29, 10.7], [8.08, 5.28, 9.87], [2.19, 10.69, 8.71], [0.34, 7.7, 3.19], [5.33, 6.45, 1.53], [5.45, 5.07, 8.61], [3.6, 4.43, 1.52], [7.73, 5.53, 0.62], [9.56, 9.22, 8.27], [10.33, 1.72, 1.35], [1.36, 7.77, 9.17], [3.68, 1.24, 8.43], [8.12, 0.25, 1.57], [3.95, 10.9, 3.53], [10.48, 11.49, 3.04], [9.51, 2.78, 10.11], [7.14, 10.88, 4.28], [5.68, 1.1, 11.18], [5.02, 9.03, 5.54]], "Te": [[0.31, 6.23, 9.14], [7.99, 10.05, 1.49], [7.46, 1.37, 10.73], [2.25, 11.32, 1.94], [9.3, 1.16, 2.87], [3.43, 9.15, 4.56], [11.13, 3.61, 2.15], [11.63, 7.41, 1.35], [9.63, 7.69, 7.0], [5.9, 2.51, 6.01], [10.73, 10.07, 4.5], [11.56, 2.46, 10.39], [5.21, 9.02, 8.88], [3.22, 11.55, 7.42], [6.89, 5.84, 7.74], [3.66, 6.28, 2.36], [8.88, 4.45, 11.34], [3.56, 5.4, 5.53], [0.28, 1.5, 5.45], [2.53, 4.53, 11.57]]}}, "density": {"method": "The volume that VASP's r²SCAN+rVV10 gave after the learned potential's quench.", "known_error": "It was 4% from the measured density (root mean square) in 45 oxide glasses and dense films.", "g_per_cm3": 6.89}, "thermal_conductivity": {"method": "Calculated by the harmonic theory of Allen and Feldman, in r²SCAN+rVV10 without spin, by our plane-wave PAW DFT code. That relaxed the cell's atoms again at its volume, to 0.003 eV/Å, and found its force constants by perturbation theory, at 500 eV and Γ. They were interpolated to 4×4×4 wavevectors, with the long-ranged forces of the Born charges. A mode's diffusivity sums its couplings to the others by the heat flux, and we gave that sum's delta function a Gaussian's standard deviation of 0.81 meV, which is four spacings of the lower half of the modes. The modes have Bose–Einstein statistics, and the structure is frozen at every temperature. Anharmonicity, the long free paths of sound waves, any electrons' heat and a film's interfaces are left out.", "known_error": "It usually reads low, and it failed its check on films. For about 55 bulk oxide glasses at room temperature, it gave a median 0.8 of the measured value, and 0.65 to 1.1 for eight in ten. About a quarter of those were measured as diffusivities, which we multiplied by our own heat capacities. For 19 oxide and nitride films the median was 0.8 too, but that range was 0.5 to 1.6, and it predicted the changes between one laboratory's films no better than assuming none. In–Zn and In–Ga–Zn oxides read 0.45 to 0.75, and no oxide of Hf or Zr could be checked. Other temperatures are nearly unchecked, and the cold values can be much lower still, as Si₃N₄'s was at 100 K.", "at_300_k_w_per_m_k": 0.468, "along_x_y_and_z_at_300_k_w_per_m_k": [0.481, 0.507, 0.417], "by_temperature_w_per_m_k": {"100 K": 0.271, "150 K": 0.347, "200 K": 0.402, "250 K": 0.441, "300 K": 0.468, "400 K": 0.502, "500 K": 0.521, "600 K": 0.532}}, "dielectric_response": {"method": "Perturbation theory in r²SCAN+rVV10 by our DFT code, on a shifted 2×2×2 mesh, with the ions' part from the harmonic modes at Γ. One soft mode can dominate that part in a cell.", "known_error": "These weren't themselves checked against measurements. In 356 oxide cells both constants were a median 2% above those of a method in VASP, whose static constant erred by about 25% against measured oxides. That one was 1.6 to 1.8 times too high for five of nine films with much La or Zr, and only 0.4 to 0.6 of the four highest measured constants, those of Nb₂O₅, SrTa₂O₆, LaLuO₃ and a bismuth borate.", "electronic_dielectric_constant": 4.83, "static_dielectric_constant": 30.9, "mean_born_charges_e": {"Bi": 4.34, "O": -2.34, "Te": 4.03}}, "run_times": ["r²SCAN+rVV10 relaxation, perturbation theory with a field and Allen–Feldman sums in our DFT code (100 atoms): 856 s on 16 vCPUs (AMD EPYC)."]}